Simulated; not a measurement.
{"formula": "Zn2Sn2Sb3P", "space_group": "C2", "property": "Seebeck coefficient against doping and temperature", "of": {"carriers": "holes"}, "method": {"name": "Boltzmann equation at a constant relaxation time, on r²SCAN's bands with spin–orbit coupling and without rVV10", "program": "The DFT code and BoltzTraP2 26.3.1", "known_error": "In our tests on 18 doped crystals with gaps under 1 eV in r²SCAN, it missed 76 measured coefficients by 24 μV/K in the median, and nine in ten by under 100."}, "notes": ["The undoped values hang on the gap, and the coefficient above all on the assumption that electrons and holes have the same relaxation time. At 300 K they hold only for a perfect crystal, since a real one's defects can outnumber so few carriers.", "Each mass is that of one parabolic band with as many holes and the same conductivity or Seebeck coefficient. Those are of the holes alone, and count the undoped crystal's own among them.", "The values without an axis are for grains of all orientations side by side. In so low a symmetry the axes are the conductivity's principal ones, which are found anew at each doping and temperature.", "While one sign of carrier conducts, the coefficient depends on how the relaxation time changes with energy, and not on its length. The second set of values has scattering in proportion to the density of states, which in doped crystals missed measurements by more, nearly always falling short, and sometimes had the wrong sign.", "Doping only moves the Fermi level in the static crystal's bands, which is crude at 10²¹ per cm³. Phonon drag and polarons are left out, and whether the crystal can be so doped or so heated isn't calculated.", "The remaining notes are on the crystal's structure and ground state.", "The ground state's two gaps alone don't show whether spin–orbit coupling has inverted the bands.", "With spin–orbit coupling a gap in r²SCAN+rVV10 is usually too narrow, unless the bands are inverted, so it needn't be nearer the real one than the gap without."], "caution": "Some of these results are doubtful; see the notes after them.", "structure": {"cell": {"a": 13.663, "b": 6.126, "c": 6.108, "beta": 116.38}, "sites": [["Zn", "4c", 0.1148, 0, 0.8399], ["Sn", "4c", 0.1212, 0.4611, 0.3856], ["Sb", "2a", 0, 0.7525, 0], ["Sb", "4c", 0.2494, 0.7282, 0.7824], ["P", "2b", 0, 0.2131, 0.5]], "relaxed_in": "r²SCAN+rVV10", "starting_structure": "a calculated one from the Open Quantum Materials Database"}, "values": {"net_doping_per_cm3": [1e+18, 1e+19, 1e+20, 1e+21], "seebeck_coefficient_microvolt_per_K": {"300 K": [311, 156, 75, null], "600 K": [15, 250, 138, null], "900 K": [-64, 101, 188, 84]}, "seebeck_coefficient_with_scattering_by_density_of_states_microvolt_per_K": {"300 K": [213, 62, 29, null], "600 K": [-48, 124, 56, null], "900 K": [-77, 4, 81, 22]}, "seebeck_coefficient_by_axis_microvolt_per_K": {"best conducting": {"300 K": [306, 143, 67, null], "600 K": [76, 239, 126, null], "900 K": [-22, 128, 174, 74]}, "second": {"300 K": [314, 173, 79, null], "600 K": [-14, 261, 145, null], "900 K": [-81, 92, 195, 85]}, "third": {"300 K": [341, 197, 89, null], "600 K": [-103, 271, 160, null], "900 K": [-129, 48, 212, 98]}}, "conductivity_over_relaxation_time_1e18_per_ohm_m_s": {"300 K": [0.14, 1.1, 7.9, null], "600 K": [0.36, 0.96, 7.6, null], "900 K": [1.5, 1.6, 7.3, 56]}, "conductivity_over_relaxation_time_by_axis_1e18_per_ohm_m_s": {"best conducting": {"300 K": [0.27, 2.2, 12, null], "600 K": [0.54, 1.6, 12, null], "900 K": [2.0, 2.3, 11, 71]}, "second": {"300 K": [0.1, 0.87, 7.5, null], "600 K": [0.33, 0.84, 7.2, null], "900 K": [1.4, 1.5, 7.0, 58]}, "third": {"300 K": [0.038, 0.35, 4.0, null], "600 K": [0.2, 0.41, 4.0, null], "900 K": [0.95, 0.89, 4.0, 40]}}, "undoped_seebeck_coefficient_microvolt_per_K": {"300 K": -123, "600 K": -99, "900 K": -84}, "undoped_seebeck_coefficient_with_scattering_by_density_of_states_microvolt_per_K": {"300 K": -194, "600 K": -108, "900 K": -85}, "undoped_seebeck_coefficient_by_axis_microvolt_per_K": {"best conducting": {"300 K": 9, "600 K": -34, "900 K": -42}, "second": {"300 K": -197, "600 K": -128, "900 K": -100}, "third": {"300 K": -357, "600 K": -203, "900 K": -146}}, "undoped_conductivity_over_relaxation_time_1e18_per_ohm_m_s": {"300 K": 0.015, "600 K": 0.37, "900 K": 1.5}, "undoped_conductivity_over_relaxation_time_by_axis_1e18_per_ohm_m_s": {"best conducting": {"300 K": 0.022, "600 K": 0.53, "900 K": 2.0}, "second": {"300 K": 0.013, "600 K": 0.35, "900 K": 1.5}, "third": {"300 K": 0.0081, "600 K": 0.23, "900 K": 0.98}}, "undoped_carriers_of_each_sign_per_cm3": {"300 K": 4.1e+16, "600 K": 1.4e+18, "900 K": 7e+18}, "fermi_level_below_the_valence_band_top_eV": {"300 K": [-0.02, 0.05, 0.19, null], "600 K": [-0.09, 0.0, 0.17, null], "900 K": [-0.11, -0.06, 0.13, 0.49]}, "conductivity_mass_in_electron_masses": {"300 K": [0.21, 0.25, 0.36, null], "600 K": [0.29, 0.31, 0.37, null], "900 K": [0.35, 0.35, 0.39, 0.5]}, "seebeck_mass_in_electron_masses": {"300 K": [0.25, 0.3, 0.55, null], "600 K": [0.4, 0.42, 0.59, null], "900 K": [0.54, 0.55, 0.65, 0.97]}, "highest_power_factor_over_relaxation_time_1e10_W_per_m_K2_s": {"300 K": 4.9, "600 K": 19, "900 K": 39}, "doping_at_that_power_factor_per_cm3": {"300 K": 9e+20, "600 K": 9e+20, "900 K": 1e+21}, "seebeck_coefficient_at_that_power_factor_microvolt_per_K": {"300 K": 30, "600 K": 59, "900 K": 84}, "with_a_coefficient_of_at_least_100_microvolt_per_K": {"highest_power_factor_over_relaxation_time_1e10_W_per_m_K2_s": {"300 K": 3.8, "600 K": 17, "900 K": 38}, "doping_at_that_power_factor_per_cm3": {"300 K": 4e+19, "600 K": 2e+20, "900 K": 6e+20}, "seebeck_coefficient_at_that_power_factor_microvolt_per_K": {"300 K": 100, "600 K": 101, "900 K": 100}}, "gap_of_these_bands_eV": 0.2}, "ground_state": {"method": "r²SCAN+rVV10", "program": "dft", "energy_above_hull_meV_per_atom": 21, "magnetic_order": "none"}, "notes_on_the_results": {"notes": ["The undoped crystal's own electrons and holes change the coefficient by 10 μV/K or more up to 10¹⁹ per cm³ at 600 K and up to 10¹⁹ at 900 K, and the second set's often at heavier doping and lower temperature too. Those values, of which some even have their sign reversed, hang on the gap, and on giving electrons and holes the same relaxation time. r²SCAN usually makes a gap too narrow. HSE06 gives these bands a gap of 0.55 eV.", "The bands have a gap of 0.20 eV, against a gap of 0.33 eV without spin–orbit coupling.", "Within 0.3 eV of their top, the valence bands have maxima at a point near k = (0, 0, 0.03) (one valley, with one spin) and at Γ (one valley, 0.13 eV lower). Here k is in the reciprocal axes of the conventional cell. Valleys with a barrier of under 15 meV between them count as one. Where the coupling parts the spins, a valley that is named for a point may lie beside it. Where two bands cross, the interpolation can make the crossing look like a valley.", "The sums count the calculated bands' states within 1.2 eV of the band edges, with BoltzTraP2's limit on the Fermi function's argument (fd._FD_XMAX) set to 60. For the second set, our script finds the mean squared velocity at each energy in bins of 0.005 meV, on up to eight randomly shifted k-meshes.", "BoltzTraP2 interpolated the bands from 644 k-points that symmetry leaves distinct, and misses further points near the edges by about 2 meV. As a check, the sums were repeated with those further points in the interpolation, and on a coarser mesh of the interpolated bands, each time with other random shifts. That changes the given tables of Seebeck coefficients and conductivities by 7% or less, with a coefficient's size taken as at least 86 μV/K and at most 500.", "A null Seebeck coefficient at one doping is where the Fermi level would lie over 0.5 eV beyond the gap, which wasn't calculated.", "The highest power factor is sought among the dopings of 10¹⁷ to 10²¹ per cm³ that give the coefficient the carriers' own sign, and leave the Fermi level within 0.5 eV of the gap. At 300, 600 and 900 K it is still rising at one of those limits. At 300, 600 and 900 K its coefficient is under 100 μV/K in size, so the carriers' own conduction of heat would leave a poor thermoelectric.", "The remaining notes are on the crystal's structure and ground state.", "In r²SCAN+rVV10, a gap as narrow as this crystal's is often half the real one, or less."]}, "run_times": {"this_property": ["r²SCAN single point, 2 runs (8 atoms): 11 s (36 k-points) and 37 s (200 k-points) on 4 vCPUs (Intel Xeon).", "r²SCAN single point with band energies, 3 runs (8 atoms, 96 k-points): from 8 s (bands at 5 k-points) to 37 s (bands at 185 k-points) on 4 vCPUs (Intel Xeon 6975P-C), summing to 60 s.", "r²SCAN+SOC single point with band energies, 4 runs (8 atoms, 75 k-points): from 35 s (bands at 58 k-points) to 2.1 min (bands at 267 k-points) on 16 vCPUs (AMD EPYC), summing to 4.9 min.", "BoltzTraP2, band interpolation and Boltzmann transport, 3 runs (8 atoms, 14 bands): from 72 s (680 irreducible k-points) to 1.7 min (644 irreducible k-points) on 4 vCPUs (Intel Xeon), summing to 4.2 min.", "BoltzTraP2, band interpolation and search for valleys (8 atoms, 14 bands, 644 irreducible k-points): 35 s on 4 vCPUs (AMD EPYC).", "Together these used 1.8 vCPU-hours."]}}